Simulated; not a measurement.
{"material": "amorphous Lu₁O₁.₂₉N₀.₁₄ on monolayer MoS₂", "family": "amorphous insulators on monolayer channels", "design": {"channel": "MoS2", "host": "Lu", "guest": null, "share": 0.3, "nitrogen": 0.1}, "what": "one periodic stack of amorphous Lu₁O₁.₂₉N₀.₁₄ and monolayer MoS₂, with two interfaces", "formula": "Lu45Mo12H8N7O61S24", "method": "A stack is periodic, with one perfect trigonal prismatic sheet of 12 formula units between the two faces of a film of the insulator. The film was melted and quenched alone by the learned potential PET-MAD, with every mass set to 25 u, and four hydrogens on each face, which extra anions balance (two H₂O in an oxide). Restraints kept it within 21 Å, the anions apart, and each hydrogen on an anion near its face. That potential, with D3's dispersion, laid the sheet on the film and set the stack's height. Then r²SCAN+rVV10 relaxed its atoms for up to about eight steps at Γ, and r²SCAN at one other k-point lined up the sheet and the film's middle by the potentials at their atoms. The insulator's edges are medians over 6 cells of the glass alone, which PET-MAD quenched and r²SCAN relaxed. They are from PBE0 with 1/ε∞ of exact exchange, in one snapshot of PET-MAD's zero-point and 300 K vibrations. The sheet is cut from the 2H crystal, as r²SCAN+rVV10 relaxes that. Its edges are the free sheet's in HSE06, each moved as spin–orbit coupling moves r²SCAN's. The code is our DFT code, but for the crystal, the spin–orbit shifts and the glass's ε∞, which are VASP's.", "check_against_measurements": {"summary": "This method failed its check, against 20 barriers for holes by photoemission on MoS₂ and WS₂ of one or more layers. A change of insulator was 1.31 eV off (root mean square), where 0.5 was allowed and predicting no change gives 1.28. The values were 1.0 eV off, and the worst, one each of TiO₂ and ZnO, 2.5 eV. Three changes of channel on silica were 0.95 eV off, against 0.57. Six conduction edges by internal photoemission were from 0.4 eV too low to 1.4 eV too high. These figures are from before hydrogen was tethered to the anions in the melt. The channel's gap, which the barrier for electrons subtracts, is unchecked, as are the density, the permittivity and the bonds.", "properties": {}}, "caveats": ["The barriers rest on the dipoles of the film's faces, which the potential and the assumed amount of hydrogen set, and the standard errors leave that out. The potential feels no long-range field, and nothing keeps a film unpolarised. So a stack's barriers are for the film's middle, between faces whose own can differ by 2 eV. An insulator that is grown on a sheet may meet it quite differently, and its screening of the sheet's gap isn't included.", "A stack has a gap if r²SCAN gives it over 0.3 eV at its one k-point. The others are averaged in, and the mean is unsound if they are the majority.", "By our own rule, a cell is partly crystallised if its cations' strongest Bragg peak is over half a perfect crystal's. Glassy ones have 0.15 to 0.4 of it, and some lie between.", "The hybrid's gaps of these glasses can miss those of real films by about 2 eV either way. Silica's is 9.9 eV against a measured 8.9 (Afanas'ev and Stesmans, 2000).", "The quick quench leaves defects in some films, such as molecules of water, or silicon with under four anions."], "this_stack": {"electron_barrier_ev": 2.398, "hole_barrier_ev": -0.315, "r2scan_gap_at_one_k_point_ev": 0.676}, "mean_of_all_stacks": {"electron_barrier_ev": null, "hole_barrier_ev": null, "percent_with_a_gap": 25.0}, "partly_crystallised": false, "strongest_bragg_peak_of_the_cations": 0.377, "closest_pair_across_without_hydrogen": {"atoms": "S–O", "angstrom": 2.8}, "hydrogens_on_no_anion": 0, "oxygens_with_two_or_more_hydrogens": 0, "quench_ps": 15.0, "structure_from_learned_potential": {"lattice_angstrom": [[11.0, 0.0, 0.0], [-5.5, 9.526, 0.0], [0.0, 0.0, 22.639]], "sites_fractional": [["Mo", 0.1395, 0.6596, 0.0572], ["S", 0.804, 0.3273, 0.9878], ["S", 0.8022, 0.324, 0.1251], ["Mo", 0.3041, 0.9921, 0.0542], ["S", 0.9699, 0.6558, 0.9902], ["S", 0.9723, 0.6604, 0.1255], ["Mo", 0.138, 0.1603, 0.0559], ["S", 0.8033, 0.8257, 0.9873], ["S", 0.8003, 0.8258, 0.1234], ["Mo", 0.305, 0.4938, 0.0561], ["S", 0.9717, 0.1609, 0.9877], ["S", 0.9697, 0.158, 0.1245], ["Mo", 0.4714, 0.8266, 0.0548], ["S", 0.1374, 0.4941, 0.9884], ["S", 0.1384, 0.492, 0.1251], ["Mo", 0.4702, 0.3259, 0.0564], ["S", 0.1353, 0.9925, 0.987], ["S", 0.1403, 0.9943, 0.1231], ["Mo", 0.6354, 0.659, 0.0558], ["S", 0.305, 0.3271, 0.9874], ["S", 0.3041, 0.3266, 0.1255], ["Mo", 0.8021, 0.9932, 0.0555], ["S", 0.4702, 0.6587, 0.9863], ["S", 0.4711, 0.6623, 0.1243], ["Mo", 0.6366, 0.1586, 0.0553], ["S", 0.3028, 0.8235, 0.9865], ["S", 0.3069, 0.8292, 0.1239], ["Mo", 0.8024, 0.4911, 0.058], ["S", 0.4705, 0.1608, 0.9863], ["S", 0.4688, 0.157, 0.1238], ["Mo", 0.97, 0.8262, 0.0565], ["S", 0.6385, 0.4924, 0.9882], ["S", 0.6351, 0.4934, 0.1257], ["Mo", 0.9705, 0.3265, 0.0564], ["S", 0.6373, 0.9936, 0.9859], ["S", 0.6362, 0.9934, 0.1238], ["O", 0.7014, 0.6899, 0.4236], ["O", 0.5932, 0.8618, 0.3892], ["Lu", 0.3232, 0.3521, 0.8222], ["O", 0.6652, 0.4254, 0.348], ["O", 0.0603, 0.8096, 0.3407], ["O", 0.1332, 0.6726, 0.5603], ["Lu", 0.3311, 0.6838, 0.5697], ["O", 0.2422, 0.82, 0.84], ["O", 0.2511, 0.0039, 0.2559], ["Lu", 0.0158, 0.3379, 0.5649], ["O", 0.3889, 0.8967, 0.3249], ["O", 0.8546, 0.1284, 0.5956], ["Lu", 0.6413, 0.0205, 0.8021], ["O", 0.6413, 0.635, 0.7003], ["O", 0.1361, 0.9607, 0.5393], ["Lu", 0.8728, 0.799, 0.6993], ["O", 0.9274, 0.2957, 0.2522], ["N", 0.9619, 0.5013, 0.3781], ["Lu", 0.9591, 0.0065, 0.569], ["O", 0.2135, 0.446, 0.8654], ["Lu", 0.6605, 0.3659, 0.8182], ["Lu", 0.8973, 0.1544, 0.6912], ["O", 0.3289, 0.6178, 0.3627], ["O", 0.8834, 0.1563, 0.4099], ["Lu", 0.0422, 0.7727, 0.244], ["O", 0.5284, 0.5896, 0.5226], ["Lu", 0.0573, 0.7834, 0.6019], ["O", 0.2339, 0.7855, 0.4356], ["O", 0.1101, 0.2373, 0.3291], ["Lu", 0.6517, 0.3055, 0.5417], ["Lu", 0.8379, 0.1138, 0.3107], ["O", 0.3458, 0.4023, 0.4163], ["Lu", 0.0921, 0.0315, 0.3174], ["O", 0.8501, 0.2637, 0.758], ["Lu", 0.4612, 0.1202, 0.3], ["Lu", 0.3443, 0.3776, 0.5509], ["O", 0.3753, 0.091, 0.3949], ["Lu", 0.7945, 0.2926, 0.425], ["Lu", 0.8076, 0.3842, 0.2886], ["Lu", 0.3482, 0.0568, 0.8188], ["Lu", 0.1788, 0.6874, 0.3499], ["O", 0.387, 0.5519, 0.7681], ["O", 0.2091, 0.5007, 0.5085], ["O", 0.822, 0.8428, 0.7831], ["Lu", 0.7455, 0.6268, 0.5102], ["O", 0.6819, 0.9417, 0.2584], ["Lu", 0.7623, 0.8035, 0.2525], ["N", 0.8803, 0.3787, 0.5141], ["O", 0.0218, 0.3865, 0.6562], ["Lu", 0.1401, 0.9118, 0.4481], ["N", 0.1228, 0.5621, 0.767], ["Lu", 0.4824, 0.313, 0.4154], ["O", 0.2217, 0.1402, 0.8562], ["N", 0.5297, 0.6135, 0.2771], ["O", 0.4251, 0.2472, 0.5098], ["O", 0.9942, 0.7893, 0.8702], ["Lu", 0.0115, 0.3498, 0.8234], ["O", 0.403, 0.2456, 0.7575], ["O", 0.5673, 0.1534, 0.8408], ["Lu", 0.2367, 0.5037, 0.6999], ["O", 0.7861, 0.9261, 0.5105], ["O", 0.6167, 0.282, 0.2414], ["O", 0.6844, 0.4305, 0.4624], ["N", 0.3338, 0.2531, 0.6307], ["Lu", 0.4753, 0.6528, 0.4404], ["O", 0.0564, 0.0346, 0.4166], ["O", 0.9883, 0.0206, 0.6681], ["O", 0.6842, 0.9992, 0.7124], ["O", 0.9523, 0.7111, 0.4656], ["O", 0.2351, 0.9436, 0.653], ["O", 0.6149, 0.1243, 0.4741], ["Lu", 0.2034, 0.1314, 0.7046], ["O", 0.1117, 0.2219, 0.5265], ["Lu", 0.4907, 0.9432, 0.6696], ["O", 0.8643, 0.9294, 0.3294], ["O", 0.6362, 0.462, 0.5938], ["N", 0.8432, 0.77, 0.5956], ["Lu", 0.0085, 0.972, 0.8346], ["O", 0.5334, 0.8049, 0.8306], ["Lu", 0.8426, 0.6225, 0.3772], ["O", 0.983, 0.9221, 0.2356], ["Lu", 0.3073, 0.6536, 0.8316], ["O", 0.9862, 0.6872, 0.6897], ["O", 0.8776, 0.451, 0.8473], ["O", 0.7073, 0.4105, 0.7288], ["Lu", 0.4991, 0.7901, 0.3042], ["O", 0.8265, 0.6174, 0.2687], ["O", 0.5558, 0.4802, 0.8367], ["Lu", 0.6079, 0.675, 0.7934], ["O", 0.8794, 0.1078, 0.8492], ["Lu", 0.6525, 0.0007, 0.5418], ["Lu", 0.0561, 0.577, 0.4767], ["O", 0.6959, 0.187, 0.3379], ["Lu", 0.607, 0.679, 0.6119], ["O", 0.4007, 0.2923, 0.3091], ["O", 0.13, 0.9494, 0.7647], ["O", 0.3674, 0.5315, 0.6197], ["O", 0.5519, 0.8358, 0.6061], ["Lu", 0.5369, 0.3992, 0.682], ["Lu", 0.9229, 0.4691, 0.7153], ["O", 0.4194, 0.9547, 0.7547], ["Lu", 0.1046, 0.2447, 0.4294], ["N", 0.1583, 0.6417, 0.2514], ["Lu", 0.4577, 0.9472, 0.4207], ["O", 0.5406, 0.1003, 0.5972], ["Lu", 0.8048, 0.9192, 0.4195], ["O", 0.4637, 0.8162, 0.4948], ["Lu", 0.3168, 0.4317, 0.322], ["Lu", 0.1928, 0.7916, 0.7346], ["Lu", 0.3386, 0.0919, 0.5818], ["O", 0.1325, 0.2715, 0.7497], ["Lu", 0.5859, 0.4533, 0.2643], ["O", 0.3019, 0.7272, 0.6673], ["H", 0.9406, 0.2794, 0.2115], ["H", 0.2468, 0.0471, 0.2193], ["H", 0.2311, 0.6859, 0.2186], ["H", 0.105, 0.5373, 0.2413], ["H", 0.9295, 0.5488, 0.8586], ["H", 0.9523, 0.7552, 0.9082], ["H", 0.8652, 0.0981, 0.8914], ["H", 0.1505, 0.7949, 0.8582]]}, "structure_after_r2scan": {"lattice_angstrom": [[11.0, 0.0, 0.0], [-5.5, 9.526, 0.0], [0.0, 0.0, 22.639]], "sites_fractional": [["Mo", 0.1175, 0.662, 0.0552], ["S", 0.7819, 0.3299, 0.9866], ["S", 0.7829, 0.3265, 0.125], ["Mo", 0.2838, 0.9967, 0.0528], ["S", 0.9478, 0.6593, 0.9883], ["S", 0.9534, 0.6645, 0.1251], ["Mo", 0.119, 0.1635, 0.0543], ["S", 0.7833, 0.8283, 0.9862], ["S", 0.7819, 0.8281, 0.1239], ["Mo", 0.284, 0.4956, 0.0544], ["S", 0.9502, 0.1628, 0.9865], ["S", 0.9506, 0.1615, 0.1233], ["Mo", 0.451, 0.829, 0.0539], ["S", 0.1163, 0.4961, 0.9858], ["S", 0.1171, 0.4944, 0.1232], ["Mo", 0.4498, 0.3284, 0.0558], ["S", 0.1154, 0.9962, 0.9851], ["S", 0.121, 0.9986, 0.1223], ["Mo", 0.6152, 0.6612, 0.0553], ["S", 0.2859, 0.3299, 0.9855], ["S", 0.2832, 0.3294, 0.1246], ["Mo", 0.7819, 0.995, 0.0551], ["S", 0.4502, 0.6613, 0.9849], ["S", 0.4491, 0.6628, 0.124], ["Mo", 0.6165, 0.162, 0.0551], ["S", 0.2829, 0.8273, 0.9851], ["S", 0.2852, 0.8315, 0.1228], ["Mo", 0.7828, 0.4941, 0.0575], ["S", 0.4516, 0.1644, 0.9851], ["S", 0.4481, 0.1596, 0.1236], ["Mo", 0.9512, 0.8302, 0.0554], ["S", 0.618, 0.4946, 0.9875], ["S", 0.6148, 0.4951, 0.1259], ["Mo", 0.9493, 0.3295, 0.0547], ["S", 0.6175, 0.9966, 0.9852], ["S", 0.6155, 0.9951, 0.1239], ["O", 0.7056, 0.6901, 0.4238], ["O", 0.601, 0.864, 0.3876], ["Lu", 0.3322, 0.3526, 0.8242], ["O", 0.6614, 0.418, 0.348], ["O", 0.0616, 0.8076, 0.3417], ["O", 0.1426, 0.674, 0.5605], ["Lu", 0.3386, 0.6822, 0.5686], ["O", 0.2522, 0.8218, 0.8427], ["O", 0.2545, 0.9998, 0.2549], ["Lu", 0.0207, 0.334, 0.5659], ["O", 0.3918, 0.8965, 0.3237], ["O", 0.86, 0.1261, 0.597], ["Lu", 0.643, 0.0195, 0.8014], ["O", 0.6465, 0.6348, 0.7015], ["O", 0.1432, 0.9615, 0.5398], ["Lu", 0.8788, 0.7963, 0.6994], ["O", 0.9311, 0.3, 0.2494], ["N", 0.9652, 0.4993, 0.378], ["Lu", 0.9645, 0.0032, 0.5702], ["O", 0.2203, 0.4465, 0.869], ["Lu", 0.6689, 0.3659, 0.8199], ["Lu", 0.9014, 0.1503, 0.6916], ["O", 0.3365, 0.6187, 0.3618], ["O", 0.8892, 0.156, 0.4084], ["Lu", 0.0414, 0.7665, 0.248], ["O", 0.5338, 0.591, 0.5232], ["Lu", 0.0684, 0.7852, 0.6028], ["O", 0.2387, 0.7844, 0.4352], ["O", 0.1092, 0.2367, 0.3271], ["Lu", 0.6595, 0.3064, 0.5414], ["Lu", 0.8487, 0.1192, 0.3101], ["O", 0.348, 0.4, 0.4155], ["Lu", 0.1017, 0.0356, 0.3169], ["O", 0.8551, 0.2623, 0.7583], ["Lu", 0.465, 0.1201, 0.3007], ["Lu", 0.3493, 0.3778, 0.5513], ["O", 0.3808, 0.0914, 0.3942], ["Lu", 0.7982, 0.2895, 0.4244], ["Lu", 0.8086, 0.3838, 0.2878], ["Lu", 0.3579, 0.0596, 0.8201], ["Lu", 0.1824, 0.6835, 0.3507], ["O", 0.3926, 0.5504, 0.7705], ["O", 0.215, 0.4976, 0.5091], ["O", 0.8334, 0.8289, 0.7868], ["Lu", 0.7516, 0.6275, 0.5124], ["O", 0.6905, 0.9446, 0.2566], ["Lu", 0.768, 0.8045, 0.2531], ["N", 0.8863, 0.3745, 0.5141], ["O", 0.0316, 0.3845, 0.6576], ["Lu", 0.1424, 0.9086, 0.4482], ["N", 0.1283, 0.5606, 0.769], ["Lu", 0.4858, 0.3119, 0.4168], ["O", 0.2338, 0.1418, 0.8616], ["N", 0.5304, 0.6139, 0.2724], ["O", 0.4341, 0.2514, 0.5104], ["O", 0.0094, 0.8065, 0.8806], ["Lu", 0.0211, 0.3437, 0.8217], ["O", 0.4118, 0.2478, 0.7604], ["O", 0.5753, 0.1544, 0.8444], ["Lu", 0.248, 0.5093, 0.7001], ["O", 0.797, 0.9324, 0.5089], ["O", 0.6174, 0.2817, 0.238], ["O", 0.6935, 0.433, 0.4617], ["N", 0.3438, 0.2551, 0.6319], ["Lu", 0.484, 0.6527, 0.4397], ["O", 0.0654, 0.0367, 0.4151], ["O", 0.9962, 0.0199, 0.6705], ["O", 0.6893, 0.9944, 0.7128], ["O", 0.9566, 0.7085, 0.4671], ["O", 0.2503, 0.9432, 0.6535], ["O", 0.6178, 0.1227, 0.4735], ["Lu", 0.2131, 0.1342, 0.7055], ["O", 0.1175, 0.2189, 0.5266], ["Lu", 0.495, 0.9443, 0.6691], ["O", 0.8748, 0.9349, 0.3275], ["O", 0.6477, 0.463, 0.5944], ["N", 0.8492, 0.771, 0.5966], ["Lu", 0.0197, 0.977, 0.8338], ["O", 0.5421, 0.806, 0.8325], ["Lu", 0.8416, 0.6134, 0.3803], ["O", 0.9862, 0.9175, 0.2319], ["Lu", 0.3134, 0.652, 0.8331], ["O", 0.9962, 0.6893, 0.6909], ["O", 0.8819, 0.4389, 0.8532], ["O", 0.7177, 0.4145, 0.731], ["Lu", 0.505, 0.7937, 0.3031], ["O", 0.8261, 0.6116, 0.269], ["O", 0.5662, 0.4825, 0.8399], ["Lu", 0.6153, 0.6749, 0.7951], ["O", 0.8881, 0.0997, 0.8476], ["Lu", 0.6603, 0.0024, 0.5415], ["Lu", 0.061, 0.5742, 0.4781], ["O", 0.7002, 0.1868, 0.336], ["Lu", 0.6125, 0.6822, 0.6134], ["O", 0.3961, 0.2873, 0.3066], ["O", 0.1457, 0.9547, 0.7664], ["O", 0.3754, 0.5322, 0.6207], ["O", 0.5568, 0.8382, 0.6053], ["Lu", 0.5493, 0.4026, 0.682], ["Lu", 0.9319, 0.469, 0.7146], ["O", 0.4312, 0.9572, 0.7565], ["Lu", 0.1092, 0.2444, 0.4312], ["N", 0.1571, 0.6383, 0.25], ["Lu", 0.4634, 0.9458, 0.4207], ["O", 0.5504, 0.1035, 0.597], ["Lu", 0.8114, 0.9196, 0.4181], ["O", 0.4707, 0.8152, 0.4938], ["Lu", 0.315, 0.4282, 0.3218], ["Lu", 0.2013, 0.7915, 0.7361], ["Lu", 0.3471, 0.0942, 0.5821], ["O", 0.1381, 0.2662, 0.7553], ["Lu", 0.5845, 0.4511, 0.2645], ["O", 0.3108, 0.7258, 0.6699], ["H", 0.9428, 0.2807, 0.209], ["H", 0.2494, 0.0458, 0.2193], ["H", 0.237, 0.6814, 0.2202], ["H", 0.1085, 0.5331, 0.2419], ["H", 0.9445, 0.5338, 0.8661], ["H", 0.9201, 0.7213, 0.8768], ["H", 0.8699, 0.0902, 0.8897], ["H", 0.1629, 0.7997, 0.8615]]}, "definitions": "The barrier for holes is the channel's valence edge less the insulator's, and that for electrons is the insulator's conduction edge less the channel's. By our own rule, the glass's valence edge passes over one filled level for every 20 anions, which in oxides usually puts it 0.2 to 0.7 eV under the highest, and with nitrogen can put it further. Its conduction edge passes over up to as many empty levels that are spread over fewer than ten atoms.", "notes_on_the_results": {"why_null": "Most of this design's stacks have no gap, so charge can cross their interfaces and pin the line-up. The mean barriers are left null, as are those of each stack with no gap."}, "run_times": ["r²SCAN and HSE06 on the channel in our DFT code, 2 runs (3 to 12 atoms): 8 to 30 s each on 16 vCPUs (AMD EPYC, Intel Xeon).", "melt, quench and vibrations of the glass with PET-MAD, 6 runs (102 atoms): 1,807 to 3,813 s each on 4 vCPUs (AMD EPYC).", "r²SCAN relaxation of the glass in our DFT code, 6 runs (102 atoms): 217 to 695 s each on 16 vCPUs (AMD EPYC).", "levels of the glass in our DFT code, once with HSE06 and twice with dielectric-dependent PBE0, 6 runs (102 atoms): 584 to 1,230 s each on 16 vCPUs (AMD EPYC, Intel Xeon).", "melt and quench of the film with PET-MAD, 16 runs (121 atoms): 1,687 to 3,472 s each on 4 vCPUs (AMD EPYC).", "relaxation of the sheet on the film with PET-MAD and D3, 16 runs (157 atoms): 213 to 610 s each on 4 vCPUs (AMD EPYC, Intel Xeon).", "r²SCAN+rVV10 relaxation of the stack in our DFT code, 16 runs (157 atoms): 114 to 270 s each on 16 vCPUs (AMD EPYC, Intel Xeon)."]}